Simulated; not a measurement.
{"formula": "YCd4O(BO3)3", "space_group": "Cm", "property": "the gap in a hybrid whose exact exchange follows the crystal's screening at every distance", "method": {"name": "a range-separated dielectric-dependent hybrid, starting from the crystal as relaxed in r²SCAN", "program": "dft", "run_in": "DD-RSH-CAM with spin–orbit coupling", "in_general": "DD-RSH-CAM (Chen et al., 2018, Phys. Rev. Materials 2, 073803) has full exact exchange at short range, and at long range a share 1/ε∞, by r²SCAN. Elements beyond Ni bring spin–orbit coupling, except beside some lanthanides. Zero-point motion is omitted. On 37 semiconductors without O or Cu, at measured cells, its mean error was 0.16 eV, and plain HSE06's 0.22. Many oxides' gaps are 0.5 to 1 eV too wide. The DFT code gives the permittivity, the screening and the levels. Our own scripts fit the range, and find the band edges, taking levels between the k-mesh's points from a like hybrid of shorter range."}, "notes": ["The DFT code calculated the crystal as relaxed in r²SCAN, with no atom moved, and made its orbitals self-consistent in the dielectric-dependent hybrid DD-RSH-CAM. Here its share of exact exchange falls from 100% at short range to 28.0% at long range, and the rest is PBE's. The share is half way down when two electrons are 0.33 Å apart."], "values": {"band_gap_by_DD-RSH-CAM_in_eV": 5.34, "excess_of_the_least_direct_gap_over_the_band_gap_by_DD-RSH-CAM_in_eV": 0.14, "electronic_permittivity_by_r²SCAN": 3.57, "inverse_range_of_the_screening_in_Å⁻¹": 1.43}, "structure": {"cell": {"a": 7.924, "b": 15.726, "c": 3.491, "beta": 99.99}, "sites": [["Y", "2a", 0.0006, 0, -0.0041], ["Cd", "4b", 0.1401, 0.3882, 0.3351], ["Cd", "4b", 0.2615, 0.184, 0.6337], ["B", "2a", 0.3693, 0, 0.7062], ["B", "4b", 0.4513, 0.3039, 0.0868], ["O", "2a", 0.195, 0, 0.5832], ["O", "2a", 0.8236, 0, 0.4231], ["O", "4b", 0.0879, 0.1417, 0.0681], ["O", "4b", 0.2901, 0.324, 0.8919], ["O", "4b", 0.4556, 0.0763, 0.7671], ["O", "4b", 0.476, 0.2323, 0.3129]], "relaxed_in": "r²SCAN", "starting_structure": "a measured one from the Crystallography Open Database"}, "notes_on_the_results": {"notes": ["The share at long range is the inverse of the electronic permittivity, which by perturbation theory in r²SCAN is 3.57, the mean of the principal values 3.42, 3.58 and 3.71.", "The inverse range, μ = 1.43 Å⁻¹, is fitted to the screening, as calculated at 890 wavevectors in the random-phase approximation on r²SCAN's bands.", "Band gap in DD-RSH-CAM, with spin–orbit coupling: 5.34 eV, indirect, from the zone-boundary point k = (0, 1, 0) to Γ. The least direct gap is 5.48 eV, at Γ. Without the coupling the band gap is the same. The change that the coupling makes was found on a coarser k-mesh. Here k is in the reciprocal axes of the conventional cell."]}, "run_times": {"this_calculation": ["r²SCAN DFPT permittivity and Born charges with their ground state (18 atoms, 81 k-points, 81-point k-mesh for the density and further k-points of its own for the field's response): 41 s on 16 vCPUs (AMD EPYC).", "RPA@r²SCAN dielectric matrix at one q-point with its ground state (18 atoms, 3 k-points, 894 empty bands, 150 eV screening cutoff): 24 s on 16 vCPUs (AMD EPYC).", "DD-RSH-CAM single point, 2 runs (18 atoms): 89 s (45 k-points) and 17 min (48 k-points) on 16 vCPUs (Intel Xeon).", "DD-RSH-CAM's screened stand-in single point with band energies, 2 runs (18 atoms): 2.4 min (45 k-points, bands at 6 k-points) and 23 min (48 k-points, bands at 3 k-points) on 16 vCPUs (Intel Xeon).", "r²SCAN+SOC single point with band energies (18 atoms, 32 k-points, with a search for the band edges over many further k-points): 28 s on 16 vCPUs (AMD EPYC).", "DD-RSH-CAM+SOC single point (18 atoms, 45 k-points): 36 min on 16 vCPUs (Intel Xeon).", "DD-RSH-CAM's screened stand-in+SOC single point with band energies (18 atoms, 45 k-points, bands at 1 k-point): 5.5 min on 32 vCPUs (Intel Xeon).", "Together these used 25 vCPU-hours."]}}